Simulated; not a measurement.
{"formula": "Rb2CoI5", "space_group": "I4mm", "property": "band gap", "method": {"name": "HSE06, without phonons or spin–orbit coupling", "program": "dft", "known_error": "In our tests on 44 magnetic insulators of 3d metals, HSE06 missed the measured gap, mostly an edge of absorption, by 0.7 eV on average, and was usually too wide."}, "notes": ["The least direct gap is taken within one spin.", "Spin–orbit coupling, which is left out, may narrow or close this gap.", "In our tests on 207 iodides, it took 0.2 eV off the gap in the median, and up to 0.5.", "HSE06 can hold up moments and open a false gap in a compound that is really a metal, as many with one d electron or a mixed valence are.", "HSE06 with spin–orbit coupling isn't set up here for magnets.", "Coordinates of k are in the reciprocal axes of the conventional cell.", "The remaining notes are on the crystal's structure and ground state.", "r²SCAN+U+rVV10 can choose the wrong magnetic order, or give one to a crystal that really has none."], "caution": "The crystal's structure or ground state is in some doubt; see the notes after the results.", "structure": {"cell": {"a": 8.413, "c": 9.474}, "sites": [["Rb", "4b", 0, 0.5, 0], ["Co", "2a", 0, 0, 0.2031], ["I", "2a", 0, 0, 0.92], ["I", "8c", 0.222, 0.222, 0.2519]], "relaxed_in": "r²SCAN+U+rVV10 (U = 2.3 eV on Co)", "starting_structure": "a guess, made by putting other elements into a known structure and scaling its cell"}, "values": {"band_gap_eV": 0.11, "gap_type": "indirect", "valence_top_at": "zone-boundary point k = (0.5, 0.5, 0)", "conduction_bottom_at": "zone-boundary point k = (0, 0, 1)", "least_direct_gap_eV": 0.18, "least_direct_gap_at": "zone-boundary point k = (0.5, 0.5, 0)", "band_gap_with_spin_orbit_eV": null, "sizes_of_the_largest_moments_within_atomic_spheres_μB": {"Co": 2.43}}, "ground_state": {"method": "r²SCAN+U+rVV10", "program": "dft", "energy_above_hull_meV_per_atom": 103, "band_gap_eV": 0.0, "band_gap_with_spin_orbit_eV": 0.0, "magnetic_order": "ferromagnetic"}, "notes_on_the_results": {"notes": ["Both edges belong to the majority spin.", "The remaining notes are on the crystal's structure and ground state.", "The crystal comes out as a metal with its U, which suits insulators: a U favours moments, and an order of charges or orbitals that would open a gap can be missed.", "Spin–orbit coupling takes the ground state's density of states at the Fermi level from 0.09 to 0.13 per eV per atom."]}, "run_times": {"this_property": ["HSE06 single point with band energies, 3 runs (8 atoms, 4×4×4 k-mesh, spin-polarised): from 88 s (bands at 2 k-points) to 3.5 min (bands at 5 k-points) on 16 vCPUs (Intel Xeon), summing to 6.5 min.", "HSE06 single point with band energies (8 atoms, 4×4×4 k-mesh, bands at 2 k-points, spin-polarised): 70 s on 32 vCPUs (Intel Xeon).", "PBEsol+U single point, 2 runs (8 atoms, 2×2×2 k-mesh, spin-polarised): 7 to 9 s each on 4 vCPUs (Intel Xeon).", "PBEsol+U search for the lowest filling of the orbitals (8 atoms, 2×2×2 k-mesh, spin-polarised, light settings): 26 s on 4 vCPUs (Intel Xeon).", "Together these used 2.4 vCPU-hours."]}}